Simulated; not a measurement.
{"formula": "Cu4TiTe4", "space_group": "I-42m", "property": "infrared spectrum", "method": {"name": "r²SCAN, from the harmonic vibrations at Γ and the Born charges", "program": "dft", "known_error": "In our tests of r²SCAN on 200 measured infrared and Raman lines of 41 crystals, half of the frequencies were within 1.6% and nine in ten within 7%, soft ones worst, but no intensity was compared with a measurement."}, "notes": ["By symmetry, the optical modes are 3A1 + B1, seen in Raman spectra alone; 4B2 + 7E, seen in both Raman and infrared spectra; and 2A2, seen in neither.", "Only a few kinds of bond are examined in naming a mode's motion, so it may also stretch others.", "The lines are at their harmonic, transverse frequencies. Stability away from Γ wasn't calculated. Intensities are areas, averaged over directions and for a mole of the formula as it's written. A relative one has the largest as 100, and is null where symmetry forbids the line. Brackets give the direction of the field that is absorbed. Only the main shares of the kinetic energy are given.", "The values leave out spin–orbit coupling.", "The remaining notes are on the crystal's structure and ground state.", "r²SCAN puts Cu's and Ag's filled d levels too high, so such a compound's gap is typically 0.6 to 1.1 eV too narrow, and can close."], "values": {"infrared_active_lines": 11, "strongest_line_cm-1": 277, "its_intensity_km_per_mol": 190, "total_intensity_km_per_mol": 408, "highest_polar_longitudinal_frequency_cm-1": 285, "lines": [{"frequency_cm-1": 64, "symmetry": "E (⊥ c)", "relative_intensity": 0, "raman_active": true, "kinetic_energy": "Te 64%, Cu 36%"}, {"frequency_cm-1": 74, "symmetry": "A2", "relative_intensity": null, "raman_active": false, "kinetic_energy": "Te 57%, Cu 43%"}, {"frequency_cm-1": 81, "symmetry": "E (⊥ c)", "relative_intensity": 0, "raman_active": true, "kinetic_energy": "Cu 62%, Te 36%"}, {"frequency_cm-1": 95, "symmetry": "A1", "relative_intensity": null, "raman_active": true, "kinetic_energy": "Cu 53%, Te 47%"}, {"frequency_cm-1": 117, "symmetry": "E (⊥ c)", "relative_intensity": 28, "raman_active": true, "kinetic_energy": "Cu 63%, Te 31%", "motion": "stretches Cu–Te"}, {"frequency_cm-1": 124, "symmetry": "B1", "relative_intensity": null, "raman_active": true, "kinetic_energy": "Te 100%"}, {"frequency_cm-1": 127, "symmetry": "B2 (∥ c)", "relative_intensity": 3, "raman_active": true, "kinetic_energy": "Te 83%"}, {"frequency_cm-1": 140, "symmetry": "B2 (∥ c)", "relative_intensity": 6, "raman_active": true, "kinetic_energy": "Cu 95%", "motion": "stretches Cu–Te"}, {"frequency_cm-1": 143, "symmetry": "E (⊥ c)", "relative_intensity": 0, "raman_active": true, "kinetic_energy": "Cu 69%, Te 20%", "motion": "stretches Cu–Te"}, {"frequency_cm-1": 148, "symmetry": "A1", "relative_intensity": null, "raman_active": true, "kinetic_energy": "Te 80%, Cu 20%"}, {"frequency_cm-1": 163, "symmetry": "E (⊥ c)", "relative_intensity": 9, "raman_active": true, "kinetic_energy": "Cu 67%, Te 33%", "motion": "stretches Cu–Te"}, {"frequency_cm-1": 164, "symmetry": "A2", "relative_intensity": null, "raman_active": false, "kinetic_energy": "Cu 57%, Te 43%", "motion": "stretches Cu–Te"}, {"frequency_cm-1": 166, "symmetry": "B2 (∥ c)", "relative_intensity": 10, "raman_active": true, "kinetic_energy": "Cu 67%, Te 32%", "motion": "stretches Cu–Te"}, {"frequency_cm-1": 181, "symmetry": "E (⊥ c)", "relative_intensity": 4, "raman_active": true, "kinetic_energy": "Cu 67%, Te 31%", "motion": "stretches Cu–Te"}, {"frequency_cm-1": 191, "symmetry": "A1", "relative_intensity": null, "raman_active": true, "kinetic_energy": "Te 74%, Cu 26%", "motion": "stretches Cu–Te"}, {"frequency_cm-1": 277, "symmetry": "E (⊥ c)", "relative_intensity": 100, "raman_active": true, "kinetic_energy": "Ti 74%, Te 22%", "motion": "stretches Ti–Te"}, {"frequency_cm-1": 281, "symmetry": "B2 (∥ c)", "relative_intensity": 54, "raman_active": true, "kinetic_energy": "Ti 76%, Te 21%", "motion": "stretches Ti–Te"}]}, "structure": {"cell": {"a": 5.959, "c": 12.052}, "sites": [["Cu", "4c", 0, 0.5, 0], ["Cu", "4e", 0, 0, 0.2367], ["Ti", "2a", 0, 0, 0], ["Te", "8i", 0.2426, 0.2426, 0.3745]], "relaxed_in": "r²SCAN", "starting_structure": "a calculated one, made by putting other elements into a structure from the Materials Project or the Crystallography Open Database and relaxing it with the learned potential PET-OMat"}, "ground_state": {"method": "r²SCAN", "program": "dft", "energy_above_hull_meV_per_atom": 0, "magnetic_order": "none"}, "notes_on_the_results": {"notes": ["The Born charges, as means over directions and each element's atoms, are 0.60 for Cu, 1.56 for Ti and −0.99 for Te. A line's dipole needn't follow from the mean Born charges, since their principal values run from 0.36 to 1.03 for Cu and from −2.40 to −0.23 for Te."]}, "run_times": {"this_property": ["r²SCAN DFPT Γ-point phonons, permittivity and Born charges with their ground state (9 atoms, 147 k-points, further k-points of its own for the field's response): 64 s on 16 vCPUs (AMD EPYC)."]}}